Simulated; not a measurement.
{"formula": "RhPt2Cu", "space_group": "Cmmm", "property": "Bader charges", "method": {"name": "r²SCAN, with Bader's analysis of the density", "program": "our DFT code", "known_error": "In our tests on over 100 crystals, our DFT code's and VASP's mean charges of an element differed by 0.01 e in the median, and by about 0.3 e at most, in perchlorates, where our DFT code's match a calculation with all the electrons."}, "notes": ["A Bader charge is not an oxidation state: in a salt it's usually smaller, and in an alloy it also counts how the atoms share the space.", "Our own script averages the atoms' charges, and gives any maximum of the density on a bond between two like atoms of a non-metal or metalloid to those atoms.", "Electrons between the atoms, as in an electride, count as an atom's unless the density has a maximum there.", "The values leave out spin–orbit coupling."], "values": {"mean_charges_e": {"Rh": 0.14, "Pt": -0.28, "Cu": 0.43}, "mean_basin_volumes_Å3": {"Rh": 13.6, "Pt": 16.2, "Cu": 10.2}}, "structure": {"cell": {"a": 5.411, "b": 7.669, "c": 2.706}, "sites": [["Rh", "2a", 0, 0, 0], ["Pt", "4f", 0.25, 0.25, 0.5], ["Cu", "2b", 0.5, 0, 0]], "relaxed_in": "r²SCAN", "starting_structure": "a calculated one from the Alexandria database"}, "ground_state": {"method": "r²SCAN", "program": "our DFT code", "energy_above_hull_meV_per_atom": 0, "magnetic_order": "none"}, "run_times": {"this_property": ["Our DFT code, r²SCAN single point with Bader charges (4 atoms, 3,456 k-points): 35 s on 4 vCPUs (AMD EPYC)."]}}